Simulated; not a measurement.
{"formula": "GaAlN2", "space_group": "P-4m2", "property": "point defect", "of": {"defect": "Al on Ga's site"}, "method": {"name": "r²SCAN supercell at one k-point, searched from several starting structures in PBEsol, corrected for its size, and set against HSE06's band edges", "program": "VASP 6.6.1, with our DFT code for the band edges and the permittivity, and pydefect 0.10.1 for the correction"}, "notes": ["Charges from +2 to −2 were calculated, in a supercell of 72 atoms whose images lie 9.9 Å apart. There, at one mean-value k-point, away from Γ, VASP relaxed 14 defect structures with PBEsol, and then, with r²SCAN, the best at each charge that the defect held. A relaxation stops, often at its first step in the second functional, once it is predicted to gain under 4 meV more in the first or 8 meV in the second, and that gain is counted. One that runs out of steps may have up to 50 meV left. The size correction (after Kumagai and Oba) uses a static permittivity of 8.8 to 8.9 by axis.", "An electron that might trap itself beside it wasn't sought. Only the nearest neighbours are listed, so longer bonds may be left out. HSE06 often makes so wide a gap too narrow, by a few tenths of an eV or, in the widest, by over 2 eV, so levels may lie further from one edge or both than is given, and one just inside the true gap may be missed. The edges' error also passes into the formation energies of charged states, and of those with a shallow or localised carrier.", "The remaining notes are on the crystal's structure and ground state.", "The gap in r²SCAN is typically 20 to 30% too narrow, by our tests."], "caution": "Some of these results are doubtful; see the notes after them.", "values": {"host_band_gap_eV": 4.17, "stable_charges": [0], "transition_levels": [], "formation_energy_with_fermi_level_at_valence_band_top_eV": {"0": -0.03}, "formation_energy_with_fermi_level_in_mid_gap_eV": -0.03, "growth_for_these_energies": {"favours_the_defect": "most", "chemical_potentials_from_elements_at_0_K_eV": {"Al": -1.96, "Ga": 0.0}, "in_equilibrium_with": ["the phases into which the crystal would decompose, in its place", "solid AlN from the Materials Project", "solid GaN from the Materials Project"]}}, "structure": {"cell": {"a": 3.139, "c": 4.423}, "sites": [["Ga", "1a", 0, 0, 0], ["Al", "1c", 0.5, 0.5, 0.5], ["N", "2g", 0, 0.5, 0.2609]], "relaxed_in": "r²SCAN", "starting_structure": "a calculated one from the Open Quantum Materials Database"}, "ground_state": {"method": "r²SCAN", "program": "our DFT code", "energy_above_hull_meV_per_atom": 16, "magnetic_order": "none"}, "notes_on_the_results": {"notes": ["Aligned by the mean electrostatic potential, HSE06's valence-band top lies 0.62 eV below r²SCAN's, and its conduction-band bottom 0.18 eV above r²SCAN's, whose gap is 3.37 eV with the supercell's settings. Unless it is said below, a deep level stays put while those edges move, so its depth changes by that edge's shift.", "The defect is neutral at every Fermi level, with no level in the gap.", "At a charge of 0, it has 4 N at 1.88 Å, where Ga had 4 N at 1.95 Å.", "These energies put the crystal 16 meV per atom above its competing phases of other formulas, which is within the functional's error, so it is taken as level with them, which narrows the chemical potentials' range or fixes them.", "With the Fermi level at the valence-band top, the formation energy is 1.80 eV at a charge of +2. By these runs that charge is never stable, and in a larger cell the defect may not keep it.", "N₂ is taken as no richer than at 1000 K and 1 bar, and all else is at 0 K. When neutral it costs about nothing, so it mixes freely with the host.", "The remaining notes are on the crystal's structure and ground state.", "Another structure of this formula, one from the Materials Project in space group P3m1, lies 8 meV per atom below the crystal."], "on_the_method": {"known_error": "This sort of defect wasn't checked systematically, but donors' levels deeper than 0.1 eV were 0.4 eV from measured ones on average, and anion vacancies' 0.6 eV; formation energies were 0.5 eV off for Schottky and Frenkel pairs, nearly all in halides, and a like calculation of neutral oxygen vacancies was 0.8 eV off."}}, "run_times": {"this_property": ["Our DFT code, r²SCAN single point (4 atoms, 192 k-points): 4 s on 4 vCPUs (Intel Xeon).", "Our DFT code, HSE06 single point with band energies (4 atoms, 108 k-points, bands at 1 k-point): 6 s on 16 vCPUs (Intel Xeon).", "Our DFT code, r²SCAN single point with band energies (4 atoms, 567 k-points, bands at 4 k-points): 5 s on 4 vCPUs (Intel Xeon).", "Our DFT code, r²SCAN DFPT Γ-point phonons, permittivity and Born charges with their ground state (4 atoms, 192 k-points, further k-points of its own for the field's response): 11 s on 4 vCPUs (AMD EPYC).", "pydefect, finite-size charge corrections, 14 runs: 1 to 3 s each on 4 vCPUs (AMD EPYC), summing to 27 s.", "Its runs, timed or not, include those on the perfect crystal, and any on an element, but not those behind its hull of competing phases."]}}